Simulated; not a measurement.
{"formula": "C14H15NO3S", "space_group": "P2_1", "property": "relaxed structure and formation energy", "method": {"name": "r²SCAN+rVV10", "program": "dft", "known_error": "On molecular and organic crystals with hydrogen in our tests, none with a Hubbard U, it put 14 formation energies 0.1 eV per atom below their measured enthalpies, and made volumes 5% too small, on average. Its competing phases and elements may have used any of our builds. Put on one zero, their energies agreed within 0.13 meV per atom in nine of ten, but about one magnetic run in fifty ended in another state."}, "notes": ["DFT took every step of the relaxation. No distortion of lower symmetry was looked for, except any that an order of spins or orbitals brings, so the crystal may be unstable against one.", "The hull is built from a list of measured and predicted phases of these elements, in the same method. Most of those were relaxed by a learned potential and then loosely by DFT, which in a few left the potential's cell as it was.", "The formation energy leaves out zero-point energy, which matters with so much hydrogen, and in our tests those of compounds rich in N–H bonds lay 0.06 to 0.19 eV per atom below their measured enthalpies.", "The cohesive energy is relative to free atoms, and not to free molecules.", "An organic compound can lie far above the hull and still keep, since its bonds change only over high barriers.", "The groups are judged by their atoms' distances, and leave out bonds to metals.", "A label such as C1 counts that element's sites, in the structure's order.", "The formation energy is relative to graphite, H₂ molecules, O₂ molecules, N₂ molecules and orthorhombic S₈.", "Our list of phases has no other structure of this formula, so none was compared.", "In a crystal of molecules, the gap in r²SCAN+rVV10 was typically 35 to 45% narrower than by G₀W₀ in our tests."], "caution": "Some of these results are doubtful; see the notes after them.", "values": {"formation_energy_eV_per_atom": -0.181, "energy_above_hull_meV_per_atom": 211, "cohesive_energy_eV_per_atom": 4.87, "band_gap_eV": 3.16, "gap_is_direct": true, "least_direct_gap_eV": 3.16, "density_g_per_cm3": 1.41, "volume_Å3_per_atom": 9.6, "magnetic_order": "none", "covalent_groups_of_non_metals_per_formula_unit": {"C14H15NO3S": 1}, "dimensions_of_bonding": 0, "is_polar": true, "nearest_neighbours_Å": {"H–N": 1.02, "C–H": 1.08, "C–O": 1.36, "C–C": 1.38, "O–S": 1.44}, "neighbours": {"C1, C2, C3, C5, C6, C8, C12 and C14": "1 H at 1.08 to 1.09 Å and 2 C at 1.38 to 1.40 Å (C–C–C 119 to 121°)", "C4": "2 C at 1.39 Å (121° apart) and 1 S at 1.76 Å", "C7": "3 C (2 at 1.40 and 1 at 1.50 Å)", "C9": "1 O at 1.36 Å and 2 C at 1.39 and 1.40 Å", "C10": "3 H at 1.09 Å and 1 O at 1.42 Å", "C11": "2 C at 1.39 and 1.40 Å and 1 N at 1.43 Å", "C13": "3 H at 1.09 Å and 1 C at 1.50 Å", "H1, H2, H3, H4, H5, H6, H7, H8, H9, H10, H11, H12, H13 and H15": "1 C at 1.08 to 1.09 Å", "H14": "1 N at 1.02 Å, facing 1 O at 1.96 Å (N–H···O 167°)", "O1": "2 C at 1.36 and 1.42 Å (117° apart)", "O2 and O3": "1 S at 1.44 Å", "N": "1 H at 1.02 Å, 1 C at 1.43 Å and 1 S at 1.64 Å (C–N–S 122°)", "S": "2 O at 1.44 Å (120° apart), 1 N at 1.64 Å and 1 C at 1.76 Å"}, "lowest_mixture_of_other_formulas": [{"formula": "C", "share_of_atoms": 0.375}, {"formula": "H2O", "space_group": "R-3", "share_of_atoms": 0.265, "formation_energy_eV_per_atom": -1.067, "structure_is_from": "the Materials Project"}, {"formula": "CH4", "space_group": "I-43m", "share_of_atoms": 0.184, "formation_energy_eV_per_atom": -0.258, "structure_is_from": "the Materials Project"}, {"formula": "(NH4)2S", "space_group": "Fm-3m", "share_of_atoms": 0.121, "formation_energy_eV_per_atom": -0.377, "structure_is_from": "OQMD"}, {"formula": "(NH4)2S5", "space_group": "P2_1/c", "share_of_atoms": 0.055, "formation_energy_eV_per_atom": -0.3, "structure_is_from": "the Materials Project"}], "energy_above_that_mixture_meV_per_atom": 211}, "structure": {"cell": {"a": 8.404, "b": 5.213, "c": 15.14, "beta": 100.31}, "sites": [["C", "2a", 0.0189, 0, 0.1923], ["C", "2a", 0.0277, 0.0811, 0.9229], ["C", "2a", 0.1274, 0.6417, 0.1201], ["C", "2a", 0.1499, 0.8536, 0.1772], ["C", "2a", 0.1356, 0.4378, 0.8521], ["C", "2a", 0.1606, 0.5873, 0.5014], ["C", "2a", 0.161, 0.2283, 0.9105], ["C", "2a", 0.2148, 0.573, 0.4205], ["C", "2a", 0.2073, 0.7916, 0.5599], ["C", "2a", 0.1883, 0.0028, 0.6964], ["C", "2a", 0.3191, 0.7603, 0.3978], ["C", "2a", 0.3089, 0.9818, 0.5365], ["C", "2a", 0.3271, 0.1553, 0.9573], ["C", "2a", 0.3659, 0.9634, 0.4561], ["H", "2a", 0.0389, 0.1612, 0.2379], ["H", "2a", 0.0809, 0.4417, 0.5202], ["H", "2a", 0.0459, 0.9181, 0.968], ["H", "2a", 0.2302, 0.5285, 0.109], ["H", "2a", 0.1794, 0.4124, 0.3758], ["H", "2a", 0.1235, -0.0257, 0.7517], ["H", "2a", 0.2384, 0.5509, 0.8406], ["H", "2a", 0.1495, 0.1844, 0.6632], ["H", "2a", 0.3184, 1.0096, 0.7224], ["H", "2a", 0.3234, 0.0516, 0.0195], ["H", "2a", 0.385, 0.0309, 0.9141], ["H", "2a", 0.3469, 0.1417, 0.5806], ["H", "2a", 0.4051, 0.3227, 0.9716], ["H", "2a", 0.3899, 0.5457, 0.2974], ["H", "2a", 0.4494, 0.106, 0.4394], ["O", "2a", 0.1472, 0.7907, 0.6375], ["O", "2a", 0.3462, 0.184, 0.2677], ["O", "2a", 0.4576, 0.8578, 0.1746], ["N", "2a", 0.3888, 0.731, 0.3192], ["S", "2a", 0.347, 0.9266, 0.233]], "relaxed_in": "r²SCAN+rVV10", "before_relaxation": {"source": "a measured one from the Crystallography Open Database", "space_group": "P2_1", "cell": {"a": 9.178, "b": 5.218, "c": 15.162, "beta": 103.52}, "sites": [["C", "2a", 0.0157, 0, 0.1953], ["C", "2a", 0.0669, 0.1165, 0.9292], ["C", "2a", 0.0796, 0.6463, 0.114], ["C", "2a", 0.1241, 0.8413, 0.1762], ["C", "2a", 0.1316, 0.4648, 0.8498], ["C", "2a", 0.1576, 0.5997, 0.4981], ["C", "2a", 0.1751, 0.278, 0.9125], ["C", "2a", 0.1996, 0.5697, 0.4173], ["C", "2a", 0.2174, 0.7951, 0.5567], ["C", "2a", 0.2243, 0.0088, 0.6956], ["C", "2a", 0.3041, 0.7303, 0.3953], ["C", "2a", 0.3214, 0.9583, 0.5344], ["C", "2a", 0.3363, 0.2462, 0.9624], ["C", "2a", 0.3648, 0.9243, 0.4537], ["H", "2a", 0.0416, 0.1296, 0.2382], ["H", "2a", 0.0885, 0.4876, 0.5132], ["H", "2a", 0.0941, 0.9843, 0.971], ["H", "2a", 0.1509, 0.534, 0.1016], ["H", "2a", 0.157, 0.4401, 0.3775], ["H", "2a", 0.1758, 0.0048, 0.7453], ["H", "2a", 0.2041, 0.5735, 0.8367], ["H", "2a", 0.2055, 0.1708, 0.6651], ["H", "2a", 0.3302, 0.9861, 0.7183], ["H", "2a", 0.3507, 0.3187, 0.022], ["H", "2a", 0.3611, 0.0673, 0.9672], ["H", "2a", 0.3623, 0.0907, 0.5734], ["H", "2a", 0.3998, 0.3325, 0.9298], ["H", "2a", 0.4108, 0.5583, 0.311], ["H", "2a", 0.4355, 0.0335, 0.4389], ["O", "2a", 0.1677, 0.8113, 0.6347], ["O", "2a", 0.3331, 0.1381, 0.2634], ["O", "2a", 0.3984, 0.7977, 0.1662], ["N", "2a", 0.3557, 0.6899, 0.3141], ["S", "2a", 0.3144, 0.8827, 0.2279]]}}, "measured": ["The calculation began from the structure of COD 2228776 (Akkurt et al., Acta Crystallographica E, 2011, doi:10.1107/S1600536810052633)."], "notes_on_the_results": {"notes": ["The crystal's relaxation moved far from the starting structure.", "Its volume ends 8% smaller and its cell's a ends 8% shorter than in the measured structure from which it began. The calculation leaves out thermal and zero-point expansion.", "The strongest bonds, judged by their lengths, form separate C₁₄H₁₅O₃NS groups, and the shortest contact between those is H–O at 1.96 Å. Between atoms other than H it is O–N at 2.96 Å.", "Started from a learned potential's guess instead, DFT ends with 64 of the 68 atoms over 0.15 Å from the places that are given, by up to 2.01 Å for H, in a cell that is strained by up to 4%. That is 8 meV lower for all 68 atoms together.", "No moments survive from a start with parallel spins.", "The band gap is direct, at the zone-boundary point k = (0, 0, 0.5). The conduction bands are as low at a point near k = (0.14, 0, 0.3), to within 0.01 eV. Here k is in the reciprocal axes of the conventional cell."]}, "run_times": {"relaxation_and_ground_state": ["The learned potential PET-MAD, first guess at the structure, which DFT may not use (68 atoms): 76 s on 4 vCPUs (AMD EPYC).", "r²SCAN+rVV10 single point, 2 runs (68 atoms, 18 k-points, spin-polarised): 12 to 32 s each on 16 vCPUs.", "r²SCAN+rVV10 relaxation, 7 runs (68 atoms): from 19 s (12 k-points, 10 steps) to 1.9 min (18 k-points, 16 steps) on 16 vCPUs, summing to 5.1 min.", "r²SCAN+rVV10 single point with band energies, 2 runs (68 atoms, 18 k-points): 17 s (bands at 16 k-points) and 21 s (bands at 42 k-points) on 16 vCPUs (AMD EPYC).", "Together these used 1.8 vCPU-hours."]}}